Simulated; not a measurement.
{"formula": "UB4", "space_group": "P4/mbm", "property": "relaxed structure and ground state", "method": {"name": "vdW-DF2", "program": "VASP 6.6.1", "in_general": "The crystal is relaxed with density functional theory in VASP, a plane-wave PAW code, using vdW-DF2, a nonlocal van der Waals functional, with spin. DFT starts from a learned potential's guess (PET-MAD or PET-OMat) where that lies near the starting structure, and from the starting structure too where the guess goes far. A few collinear magnetic orders are tried wherever a moment survives, and the relaxation keeps the starting symmetry unless such an order lowers it. All this is at 0 K, for perfectly ordered crystals, without zero-point energy, spin–orbit coupling or a Hubbard U. VASP gives the energies, forces and stresses, and our own optimiser moves the atoms and the cell, with the stress corrected for the finite cutoff.", "caveats": ["The moments on uranium are the spins alone, without the orbital moment, which opposes the spin and is usually as large or larger. The real moments on uranium, and their order, may be quite different, and in many such metals they vanish.", "Spin–orbit coupling, which is left out, splits the 5f bands of uranium, and DFT can miss strong correlation in them, so the real states at the Fermi level may be quite different.", "A partly filled f shell can have several states, which VASP didn't search, so this one may not be the lowest. We haven't tested this functional against measurements on such crystals."]}, "notes": ["The moments on uranium are the spins alone, without the orbital moment, which opposes the spin and is usually as large or larger. The real moments on uranium, and their order, may be quite different, and in many such metals they vanish.", "Uranium has no stable isotope, so this crystal is radioactive.", "A partly filled f shell can have several states, which VASP didn't search, so this one may not be the lowest. We haven't tested this functional against measurements on such crystals."], "caution": "Some of these results are doubtful; see the notes after them.", "values": {"volume_Å3_per_atom": 10.4, "density_g_per_cm3": 8.98, "formation_energy_eV_per_atom": -0.506, "band_gap_eV": 0.0, "magnetic_order": "antiferromagnetic", "net_spin_moment_μB_per_formula_unit": 0.0, "largest_atomic_spin_moment_μB": 1.61}, "structure": {"cell": {"a": 7.157, "c": 4.062}, "sites": [["U", "4g", 0.1875, 0.6875, 0], ["B", "4e", 0, 0, 0.1996], ["B", "4h", 0.4117, 0.9117, 0.5], ["B", "8j", 0.0381, 0.1772, 0.5]], "relaxed_in": "vdW-DF2", "starting_structure": "a measured one from the Crystallography Open Database", "before_relaxation": {"space_group": "P4/mbm", "cell": {"a": 7.08, "c": 3.978}, "sites": [["U", "4g", 0.19, 0.69, 0], ["B", "4e", 0, 0, 0.213], ["B", "4h", 0.414, 0.914, 0.5], ["B", "8j", 0.042, 0.174, 0.5]]}}, "measured": ["Measured at an unlisted temperature: a = 7.080 Å and c = 3.978 Å (Blum and Bertaut, Acta Crystallographica, 1954; COD 1008113). The relaxed volume is 4.3% larger. In the measured cell, the relaxed fractional coordinates put every atom within 0.06 Å of its measured place."], "notes_on_the_results": {"notes": ["Relaxed UB₄: space group P4/mbm, 20 atoms in the primitive cell, 10.40 Å³ per atom, 8.98 g/cm³", "Neighbours: U has 18 B at 2.73 to 3.05 Å and 5 U (4 at 3.69 and 1 at 3.80 Å). B1 has 5 B (1 at 1.62 and 4 at 1.78 Å) and 4 U at 2.73 Å. B2 has 3 B (2 at 1.72 and 1 at 1.79 Å) and 6 U (4 at 2.92 and 2 at 3.05 Å). B3 has 5 B (1 at 1.72, 2 at 1.78 and 2 at 1.83 Å) and 4 U (2 at 2.77 and 2 at 2.83 Å).", "Formation energy: −0.506 eV per atom, from α-U (space group Cmcm) and α-rhombohedral B (space group R-3m).", "Magnetism: antiferromagnetic, with no net moment. Spins are opposed in half of the U–U pairs at 3.69 Å and in all at 3.80 Å. The moments within atomic spheres, whose radii are about 0.4 of each atom's shortest bond and so grow with it, are U ±1.61 μB.", "This is the lowest state found from 12 collinear starts. On the structure relaxed from parallel spins, rougher runs with fewer k-points give the states these energies in meV per U, by the share of U–U pairs that are opposed: none at 3.68 Å, none at 3.80 Å and all at 4.08 Å, −13.1; this order (half at 3.68 Å, all at 3.80 Å and none at 4.08 Å), −10.3; half at 3.68 Å, none at 3.80 Å and none at 4.08 Å, −4.9; half at 3.68 Å, all at 3.80 Å and all at 4.08 Å, −0.2; parallel, 0; all at 3.68 Å, none at 3.80 Å and all at 4.08 Å, +32. With each relaxed and with the full k-points, this state lies 13.5 meV per U below parallel spins. The order that is lowest in the list has no final run to set against this one, so the pattern of the opposed spins is in doubt. The list leaves out further states, from +5.5 up.", "Band gap (vdW-DF2): none, so it is a metal. The density of states at the Fermi level, averaged over about 0.1 eV, is 0.56 per eV per atom. Spin–orbit coupling, which is left out, splits the 5f bands of uranium, and DFT can miss strong correlation in them, so the real states at the Fermi level may be quite different."], "on_the_method": {"caveats": ["The order that is lowest in the list has no final run to set against this one, so the pattern of the opposed spins is in doubt."]}}, "run_times": {"this_calculation": ["VASP, vdW-DF2 single point, 17 runs: from 36 s (20 atoms, 24 k-points, spin-polarised, light settings) to 16 min (40 atoms, 108 k-points, spin-polarised) on 32 vCPUs, summing to 1.9 h.", "The learned potential PET-OMat, finite-difference Hessian to precondition DFT's relaxation, 3 runs: from 10 s to 13 s (both of those: 20 atoms) on 4 vCPUs (Intel Xeon), summing to 34 s.", "VASP, vdW-DF2 relaxation, 3 runs (spin-polarised): from 5.5 min (20 atoms, 90 k-points, 4 steps) to 38 min (40 atoms, 72 k-points, 4 steps) on 32 vCPUs (AMD EPYC), summing to 49 min.", "VASP, vdW-DF2 single point with band energies (20 atoms, 216 k-points, bands at 120 k-points, spin-polarised): 7.5 min on 32 vCPUs (AMD EPYC).", "Together these used 90 vCPU-hours."]}}